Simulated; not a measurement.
{"material": "amorphous Ge₃₂Sb₂₇Se₄₁", "nominal_atomic_percent": {"Ge": 32.0, "Sb": 27.0, "Se": 41.0}, "how_its_cells_were_made": "A learned potential (a NEP) cooled 6 melts of about 100 atoms (starting temperature 1200 K) at 0.7 K/ps, under 0.3 GPa, and another, PET-MAD, annealed them. VASP, in r²SCAN+rVV10 without spin, then relaxed each glass's atoms and volume at 0 K. The melts were cooled under a load, which was chosen to bring six trial glasses near their measured densities. So fast a quench leaves more disorder than a real glass has, and the composition may really crystallise or unmix.", "cell": "Number 4 of 6. One cell's values scatter about the glass's.", "atoms_in_the_cell": {"Ge": 33, "Sb": 28, "Se": 42}, "structure": {"method": "A learned potential's quench, last relaxed in r²SCAN+rVV10 by our DFT code.", "cubic_cell_side_angstrom": 14.264, "positions_angstrom": {"Ge": [[10.9, 5.67, 5.4], [10.12, 5.36, 3.1], [6.58, 6.41, 12.42], [9.15, 1.72, 4.79], [10.66, 13.21, 1.28], [9.03, 5.34, 7.01], [11.17, 0.25, 5.08], [10.38, 12.35, 12.38], [8.78, 11.92, 6.9], [1.66, 11.09, 6.21], [11.7, 3.59, 11.74], [5.39, 10.42, 7.17], [6.87, 6.41, 6.57], [11.71, 9.87, 14.22], [1.52, 14.25, 14.13], [12.52, 0.0, 10.31], [4.18, 6.97, 12.13], [8.24, 12.33, 4.49], [8.46, 3.3, 13.46], [1.36, 8.36, 3.65], [6.71, 12.25, 8.18], [4.1, 8.38, 14.21], [6.7, 13.8, 11.96], [3.89, 7.28, 9.68], [14.01, 3.22, 4.18], [5.65, 5.85, 8.66], [12.84, 11.63, 12.84], [5.07, 13.58, 13.85], [7.49, 5.55, 10.31], [5.6, 3.26, 6.15], [0.77, 2.09, 12.78], [13.01, 3.78, 2.01], [7.18, 11.84, 10.54]], "Sb": [[7.3, 10.82, 2.45], [4.37, 10.75, 3.0], [2.9, 4.69, 1.81], [4.97, 6.85, 2.05], [0.09, 11.01, 10.72], [13.54, 6.84, 13.11], [12.28, 8.01, 5.66], [2.62, 13.55, 8.74], [9.65, 9.02, 3.45], [11.16, 13.15, 7.49], [2.29, 4.28, 4.67], [12.12, 9.88, 9.11], [4.31, 2.09, 2.02], [7.11, 8.92, 5.73], [3.36, 9.78, 8.85], [5.43, 1.44, 10.44], [9.8, 6.34, 9.35], [9.08, 0.48, 12.83], [1.26, 8.7, 11.93], [13.51, 0.62, 3.73], [9.1, 2.98, 2.33], [1.67, 4.08, 10.56], [8.14, 2.7, 7.08], [5.27, 0.18, 7.81], [10.39, 3.29, 9.45], [1.25, 1.45, 7.36], [6.16, 9.98, 13.59], [1.88, 9.85, 0.28]], "Se": [[3.24, 4.78, 12.5], [4.38, 3.91, 8.12], [12.74, 11.1, 6.88], [8.6, 6.98, 2.29], [12.13, 5.95, 1.95], [13.35, 5.22, 10.97], [5.5, 10.21, 11.08], [11.37, 8.15, 12.57], [4.6, 1.68, 13.73], [10.55, 12.51, 3.75], [7.95, 8.2, 13.15], [9.04, 9.54, 7.37], [3.75, 8.04, 4.09], [11.38, 2.04, 1.61], [10.39, 4.82, 13.26], [0.24, 6.73, 4.95], [13.87, 12.83, 0.4], [3.77, 2.03, 5.12], [9.6, 11.05, 0.08], [8.03, 3.2, 10.7], [1.79, 6.3, 9.14], [11.99, 9.33, 2.24], [0.97, 7.62, 1.44], [4.25, 11.79, 5.44], [12.83, 7.57, 8.17], [12.3, 3.72, 5.84], [5.45, 13.08, 1.93], [0.64, 13.89, 5.66], [10.08, 0.51, 9.95], [0.35, 3.77, 0.26], [2.13, 0.56, 2.16], [1.92, 8.78, 6.97], [6.6, 4.78, 14.13], [5.9, 5.18, 4.74], [3.03, 12.53, 13.18], [7.25, 0.23, 4.58], [13.33, 1.77, 8.78], [12.63, 1.45, 12.51], [9.41, 10.98, 10.63], [0.81, 10.64, 3.91], [2.89, 0.87, 10.77], [8.48, 14.24, 1.1]]}}, "density": {"method": "The volume that VASP's r²SCAN+rVV10 gave after the learned potential's quench.", "known_error": "It was about 4% under the measured density in 32 chalcogenide glasses and films.", "g_per_cm3": 5.22}, "thermal_conductivity": {"method": "Calculated by the harmonic theory of Allen and Feldman, in r²SCAN+rVV10 without spin, by our plane-wave PAW DFT code. That relaxed the cell's atoms again at its volume, to 0.003 eV/Å, and found its force constants by perturbation theory, at 300 eV and Γ. They were interpolated to 4×4×4 wavevectors, with the long-ranged forces of the Born charges. A mode's diffusivity sums its couplings to the others by the heat flux, and we gave that sum's delta function a Gaussian's standard deviation of 0.37 meV, which is four spacings of the lower half of the modes. The modes have Bose–Einstein statistics, and the structure is frozen at every temperature. Anharmonicity, the long free paths of sound waves, any electrons' heat and a film's interfaces are left out.", "known_error": "It usually reads low, and it failed its check on changes. For about 35 chalcogenide glasses and films at room temperature, it gave a median of about 0.75 of the measured value, and 0.6 to 1.15 for eight in ten. Most bulk selenides read about 0.7, as did Ge₂Sb₂Te₅, the best-measured film, while one laboratory's films and two Te-rich glasses mostly read high. It followed the changes among bulk Ge–Ga–Se glasses, but among like tellurides it did worse than assuming none. Other temperatures are unchecked, and many such glasses soften or crystallise below 600 K.", "at_300_k_w_per_m_k": 0.181, "along_x_y_and_z_at_300_k_w_per_m_k": [0.181, 0.177, 0.185], "by_temperature_w_per_m_k": {"100 K": 0.165, "150 K": 0.174, "200 K": 0.178, "250 K": 0.18, "300 K": 0.181, "400 K": 0.182, "500 K": 0.183, "600 K": 0.183}}, "dielectric_response": {"method": "Perturbation theory in r²SCAN+rVV10 by our DFT code, on one shifted k-point, with the ions' part from the harmonic modes at Γ. One soft mode can dominate that part in a cell.", "known_error": "These weren't checked against measurements, and defect levels in a quenched cell's gap can inflate them. In 99 chalcogenide cells the electronic constant was a median 6% above that of a method in VASP, and the static one 9%. In this cell, the program warned that the k-points may be too few for this response.", "electronic_dielectric_constant": 15.5, "static_dielectric_constant": 24.5, "mean_born_charges_e": {"Ge": 1.51, "Sb": 1.48, "Se": -2.18}}, "run_times": ["r²SCAN+rVV10 relaxation, perturbation theory with a field and Allen–Feldman sums in our DFT code (103 atoms): 1,151 s on 16 vCPUs (AMD EPYC)."]}